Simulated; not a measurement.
{"formula": "LiBaAlAs2", "space_group": "C2/m", "property": "electric field gradients and quadrupole couplings", "method": {"name": "r²SCAN", "program": "dft", "known_error": "In our tests on 74 crystals, 83 quadrupole couplings of various elements lay typically 10% from the measured ones, and within 25% four times in five, though small ones can be far off."}, "notes": ["The gradients are for atoms at rest. Vzz is the tensor's principal value of largest size. A coupling is the size of eQVzz/h, for the isotope's tabulated quadrupole moment Q (Stone, IAEA, INDC(NDS)-0833, 2021). A site's number counts its element's sites in the structure's order."], "caution": "Some of these results are doubtful; see the notes after them.", "values": {"sites": {"Li": {"Vzz_1e21_V_per_m2": 0.04, "asymmetry": 0.0, "isotope": "7Li", "quadrupole_coupling_size_MHz": 0.038, "highest_NQR_line_MHz": 0.019}, "Ba": {"Vzz_1e21_V_per_m2": -6.22, "asymmetry": 0.93, "isotope": "137Ba", "quadrupole_coupling_size_MHz": 35.5, "highest_NQR_line_MHz": 20.1}, "Al": {"Vzz_1e21_V_per_m2": -0.77, "asymmetry": 0.04, "isotope": "27Al", "quadrupole_coupling_size_MHz": 2.72, "highest_NQR_line_MHz": 0.816}, "As1": {"Vzz_1e21_V_per_m2": 9.16, "asymmetry": 0.24, "Vzz_axis": "along b", "isotope": "75As", "quadrupole_coupling_size_MHz": 68.8, "highest_NQR_line_MHz": 34.8}, "As2": {"Vzz_1e21_V_per_m2": -12.0, "asymmetry": 0.64, "Vzz_axis": "along b", "isotope": "75As", "quadrupole_coupling_size_MHz": 90.5, "highest_NQR_line_MHz": 48.2}}}, "structure": {"cell": {"a": 13.433, "b": 4.198, "c": 10.174, "beta": 122.48}, "sites": [["Li", "4i", 0.1486, 0, 0.432], ["Ba", "4i", 0.3213, 0, 0.8544], ["Al", "4i", 0.468, 0, 0.3253], ["As", "4i", 0.054, 0, 0.8343], ["As", "4i", 0.3371, 0, 0.4238]], "relaxed_in": "r²SCAN", "starting_structure": "a calculated one from the Alexandria database"}, "ground_state": {"method": "r²SCAN", "program": "dft", "energy_above_hull_meV_per_atom": 19, "magnetic_order": "none"}, "notes_on_the_results": {"notes": ["By Löwdin's projections, As1's p orbital along the axis of Vzz holds 1.22 electrons, and the two across it 1.42 each on average; As2's p orbital along the axis of Vzz holds 1.58 electrons, and the two across it 1.34 each on average. These counts move charge from anions to cations, so they compare only between sites with like neighbours, and to about 0.03 electron. In our tests such counts followed large changes of a gradient, but not always those of about 10%.", "Where the asymmetry is near 1, Vzz's sign and axis say little.", "The remaining notes are on the crystal's structure and ground state.", "The crystal lies 19 meV per atom above another structure of this formula, one from our own calculations in space group I-4m2.", "At its size, the gap in r²SCAN is typically 20 to 40% too narrow, by our tests, and can be under half the real one."]}, "run_times": {"this_property": ["r²SCAN single point with electric field gradients (10 atoms, 180 k-points): 34 s on 4 vCPUs (Intel Xeon).", "r²SCAN single point (10 atoms, 180 k-points): 46 s on 4 vCPUs (Intel Xeon).", "Together these used 5.3 vCPU-minutes."]}}